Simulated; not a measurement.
{"formula": "Al11O15N", "space_group": "P1", "property": "point defect", "of": {"defect": "Fe on Al's site", "site": ["Al", "1a", 0.2721, 0.7498, 0.7372]}, "method": {"name": "r²SCAN supercell at one k-point, searched from several starting structures in PBEsol, corrected for its size, and set against HSE06's band edges", "program": "VASP 6.6.1, with our DFT code for the band edges and the permittivity, and pydefect 0.10.1 for the correction", "known_error": "Twenty-nine levels of Ti to Cu, nearly all in tetrahedral semiconductors, were 0.2 eV from measured ones on average, but both in gaps of over 3.5 eV were 0.8 too high; formation energies were 0.5 eV off for Schottky and Frenkel pairs, nearly all in halides, and a like calculation of neutral oxygen vacancies was 0.8 eV off."}, "notes": ["But for a few atoms, the crystal's cell is nearly 2 copies of a smaller one. The smaller cell's bands and phonon branches are folded into this one's zone, so a gap may be direct, or a state or mode lie at Γ, only by that folding.", "Only the nearest neighbours are listed, so longer bonds may be left out.", "The remaining notes are on the crystal's structure and ground state.", "The gap in r²SCAN is typically 20 to 30% too narrow, by our tests."], "caution": "Some of these results are doubtful; see the notes after them.", "structure": {"cell": {"a": 5.58, "b": 5.642, "c": 7.872, "alpha": 89.85, "beta": 88.84, "gamma": 89.77}, "sites": [["Al", "1a", 0, 0, 0], ["Al", "1a", 0.0009, 0.4875, 0.0002], ["Al", "1a", 0.0145, 0.2455, 0.6168], ["Al", "1a", 0.0311, 0.7396, 0.3555], ["Al", "1a", 0.2668, 0.2421, 0.2382], ["Al", "1a", 0.2721, 0.7498, 0.7372], ["Al", "1a", 0.5007, 0.745, 0.1191], ["Al", "1a", 0.5196, 0.236, 0.8568], ["Al", "1a", 0.5343, 0.002, 0.4844], ["Al", "1a", 0.5328, 0.4884, 0.4743], ["Al", "1a", 0.7596, 0.7499, 0.738], ["O", "1a", 0.0163, 0.9745, 0.7453], ["O", "1a", 0.0171, 0.5157, 0.7461], ["O", "1a", 0.035, 0.4869, 0.2278], ["O", "1a", 0.0365, 0.9951, 0.2283], ["O", "1a", 0.242, 0.7405, 0.978], ["O", "1a", 0.2484, 0.2436, 0.9927], ["O", "1a", 0.2812, 0.2465, 0.4818], ["O", "1a", 0.283, 0.7342, 0.4968], ["O", "1a", 0.497, 0.4889, 0.245], ["O", "1a", 0.4975, 0.9958, 0.2508], ["O", "1a", 0.5161, 0.5079, 0.7297], ["O", "1a", 0.7531, 0.2488, 0.4987], ["O", "1a", 0.7619, 0.7383, 0.4896], ["O", "1a", 0.7754, 0.7425, 0.9853], ["O", "1a", 0.7877, 0.2458, 0.972], ["N", "1a", 0.5149, 0.9737, 0.727]], "relaxed_in": "r²SCAN", "starting_structure": "a calculated one from the Materials Project"}, "values": {"stable_charges": null, "transition_levels": null, "formation_energy_with_fermi_level_at_valence_band_top_eV": null, "formation_energy_with_fermi_level_in_mid_gap_eV": null}, "ground_state": {"method": "r²SCAN", "program": "our DFT code", "energy_above_hull_meV_per_atom": 53, "magnetic_order": "none"}, "notes_on_the_results": {"notes": ["Charges from +3 to −3 were calculated, in a supercell of 108 atoms whose images lie 11.1 Å apart. There, at one mean-value k-point, away from Γ, VASP relaxed 36 defect structures with PBEsol, and then, with r²SCAN, the best at each charge that the defect held. A relaxation stops, often at its first step in the second functional, once it is predicted to gain under 4 meV more in the first or 8 meV in the second, and that gain is counted. One that runs out of steps may have up to 50 meV left. The size correction (after Kumagai and Oba) uses a static permittivity of 8.5 to 9.1 by axis. Of three sites it is on the one that is lowest at a charge of −1, by 0.25 and 2.14 eV in PBEsol. Its other charges were started only there, and on another site its levels may differ. Of the eleven sites that Al has, only three were calculated.", "The band edges are HSE06's, by our DFT code, 6.0 eV apart. Aligned by the mean electrostatic potential, HSE06's valence-band top lies 0.82 eV below r²SCAN's, and its conduction-band bottom 0.07 eV above r²SCAN's, whose gap is 5.06 eV with the supercell's settings. Unless it is said below, a deep level stays put while those edges move, so its depth changes by that edge's shift.", "The defect's levels aren't settled, since at a charge of +3 and +2 a run didn't finish or didn't settle.", "The study goes on without counting those runs of the defect, so none of the numbers below is settled. That leaves no calculated state at a charge of +3 and +2, though one there may be stable. It may lie far lower, so any formation energy below may be far too high, and any charge beyond those that were calculated is a guess. As the Fermi level rises through the gap, the defect's charge goes from +1 to 0, then −1. (+1/0) lies 1.89 eV above the valence-band top and 4.07 eV below the conduction-band bottom. (0/−1) lies 3.97 eV above the valence-band top and 1.98 eV below the conduction-band bottom.", "At a charge of −1, it has 1 N at 1.95 Å and 5 O at 1.98 to 2.03 Å, where Al had 1 N at 1.86 Å and 5 O at 1.89 to 1.95 Å. At a charge of 0, with one unpaired electron and 92% of the atoms' spin on one Fe, it has 1 N at 1.86 Å and 5 O at 1.93 to 2.01 Å, where Al had 1 N at 1.86 Å and 5 O at 1.89 to 1.95 Å. At a charge of +1, with two unpaired electrons and 86% of the atoms' spin on one Fe, it has 1 N at 1.78 Å and 5 O at 1.91 to 2.01 Å, where Al had 1 N at 1.86 Å and 5 O at 1.89 to 1.95 Å.", "Formation energy, not settled: 2.39 eV with the Fermi level in mid-gap (0.51 eV at the valence-band top and 0.41 eV at the conduction-band bottom), under the conditions of growth that favour the defect most, with chemical potentials, counted from the elements at 0 K, of 0.00 eV for Fe and −2.23 eV for Al, in equilibrium with elemental Fe, N₂ gas at 1000 K and 1 bar and solid AlN from the Materials Project. These energies put the crystal 53 meV per atom above its competing phases of other formulas, so it is taken as level with them, which narrows the chemical potentials' range or fixes them.", "At a charge of −1 the defect can capture a hole from the valence-band top, which frees 3.97 eV. Its luminescence isn't settled, since its levels aren't, so these numbers are only for information. The atoms then move, by 0.9 amu^½ Å in mass-weighted distance, and give 0.94 eV to phonons, so the emission peaks at 3.03 eV. Of that relaxation, 0.42 eV is the correction for the cell's size, mostly for the ions' polarisation beyond it. The motion and its forces are only those within the cell. By the forces that set off that motion, the phonons' mean energy is 91 meV, and so the Huang–Rhys factor is 10. That makes the band 0.69 eV wide at half its height in the cold, and 0.71 eV at 300 K. The two states' parabolas cross 2.4 eV up, which is the classical barrier to capture without light. Any error in HSE06's gap passes into these energies.", "At a charge of +3 and −3 at least one starting structure didn't settle, or rearranged the whole cell, and is left out. Where Fe has a partly filled d or f shell, its levels are less sure, since r²SCAN misplaces such a shell. The spin isn't settled, since with five unpaired electrons the charge of 0 lies only about 0.11 eV higher than with one. At a charge of −2 a state with one unpaired electron lay lowest in PBEsol, but had some of its charge in a band. So the one that was kept, with three unpaired electrons, may be an excited state, and that charge more stable than it seems."]}, "run_times": {"this_property": ["Our DFT code, r²SCAN single point (27 atoms, 36 k-points): 31 s on 4 vCPUs (Intel Xeon Platinum 8375C).", "Our DFT code, HSE06 single point with band energies (27 atoms, 24 k-points, bands at 1 k-point): 1.7 min on 16 vCPUs (AMD EPYC).", "Our DFT code, r²SCAN single point with band energies (27 atoms, 72 k-points, bands at 4 k-points): 13 s on 16 vCPUs (AMD EPYC).", "Our DFT code, r²SCAN DFPT Γ-point phonons, permittivity and Born charges with their ground state (27 atoms, 36 k-points, further k-points of its own for the field's response): 62 s on 16 vCPUs (AMD EPYC).", "pydefect, finite-size charge corrections, 40 runs: 2 to 4 s each on 4 vCPUs, summing to 91 s.", "Its runs, timed or not, include those on the perfect crystal, and any on an element, but not those behind its hull of competing phases."]}}